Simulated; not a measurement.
{"formula": "Sr3Cu2Cd2P4", "space_group": "P-3m1", "property": "Bader charges", "method": {"name": "r²SCAN, with Bader's analysis of the density", "program": "our DFT code", "known_error": "In our tests on over 100 crystals, our DFT code's and VASP's mean charges of an element differed by 0.01 e in the median, and by about 0.3 e at most, in perchlorates, where our DFT code's match a calculation with all the electrons."}, "notes": ["Sites are numbered by element in the order of the structure's list, and are given only where an element's atoms differ by 0.05 e or more.", "A Bader charge is not an oxidation state: in a salt it's usually smaller, and in an alloy it also counts how the atoms share the space.", "Our own script averages the atoms' charges, and gives any maximum of the density on a bond between two like atoms of a non-metal or metalloid to those atoms."], "values": {"mean_charges_e": {"Sr": 1.44, "Cu": -0.04, "Cd": 0.55, "P": -1.33}, "charges_of_unlike_sites_e": {"P1": -1.27, "P2": -1.39}, "mean_basin_volumes_Å3": {"Sr": 18.5, "Cu": 17.5, "Cd": 20.0, "P": 28.2}}, "structure": {"cell": {"a": 4.218, "c": 15.802}, "sites": [["Sr", "1a", 0, 0, 0], ["Sr", "2c", 0, 0, 0.2643], ["Cu", "2d", "1/3", "2/3", 0.1329], ["Cd", "2d", "1/3", "2/3", 0.5621], ["P", "2d", "1/3", "2/3", 0.3838], ["P", "2d", "1/3", "2/3", 0.8678]], "relaxed_in": "r²SCAN", "starting_structure": "a calculated one, made by putting other elements into a structure from the Materials Project or the Crystallography Open Database and relaxing it with the learned potential PET-OMat"}, "ground_state": {"method": "r²SCAN", "program": "our DFT code", "energy_above_hull_meV_per_atom": 17, "magnetic_order": "none"}, "notes_on_the_results": {"notes": ["The remaining notes are on the crystal's structure and ground state.", "At its size, the gap in r²SCAN is typically 20 to 40% too narrow, by our tests, and can be under half the real one."]}, "run_times": {"this_property": ["Our DFT code, r²SCAN single point with Bader charges (11 atoms, 225 k-points): 29 s on 4 vCPUs (Intel Xeon)."]}}